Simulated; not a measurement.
{"formula": "AgTaF6", "space_group": "P4_2/mcm", "property": "effective masses", "method": {"name": "r²SCAN without spin–orbit coupling or phonons, as the bare bands' conductivity masses, averaged over each edge's carriers at 300 K", "program": "The DFT code and BoltzTraP2 26.3.1"}, "notes": ["A carrier's mass is the harmonic mean over directions.", "The distance to the next band is the least at one k-point, among the states within 0.1 eV of the edge.", "A density-of-states mass gives the effective density of states at 300 K, and can lie under the conductivity mass where a band isn't parabolic.", "Spin–orbit coupling on its heavy atoms can change the masses markedly.", "The remaining notes are on the crystal's structure and ground state.", "r²SCAN puts Cu's and Ag's filled d levels too high, so such a compound's gap is typically 1 to 2 eV too narrow, and can close.", "With spin–orbit coupling a gap in r²SCAN is usually too narrow, so it needn't be nearer the real one than the gap without."], "caution": "Some of these results are doubtful; see the notes after them.", "structure": {"cell": {"a": 5.007, "c": 9.383}, "sites": [["Ag", "2b", 0, 0, 0.25], ["Ta", "2c", 0.5, 0.5, 0], ["F", "4i", 0.2303, 0.2303, 0], ["F", "8o", 0.308, 0.308, 0.3575]], "relaxed_in": "r²SCAN", "starting_structure": "a measured one from the Crystallography Open Database"}, "values": {"electron_mass_mₑ": 1.2, "electron_masses_by_direction_mₑ": {"in the ab plane": 1.1, "along c": 1.6}, "electron_density_of_states_mass_mₑ": 1.1, "effective_density_of_conduction_states_at_300_K_per_cm3": 2.7e+19, "conduction_bottom_at": "Γ", "distance_to_the_next_conduction_band_eV": 0.08, "hole_mass_mₑ": 6.8, "hole_masses_by_direction_mₑ": {"in the ab plane": 6.6, "along c": 7.3}, "hole_density_of_states_mass_mₑ": 8.3, "effective_density_of_valence_states_at_300_K_per_cm3": 6e+20, "valence_top_at": "M", "distance_to_the_next_valence_band_eV": 0.02}, "ground_state": {"method": "r²SCAN", "program": "dft", "energy_above_hull_meV_per_atom": 0, "magnetic_order": "none"}, "notes_on_the_results": {"on_the_method": {"known_error": "We have no test on bands as narrow as its holes', whose masses depend strongly on the functional, and whose real carriers often hop as small polarons, while in our tests the electrons' masses of 12 semiconductors were 8% off HSE06's."}}, "run_times": {"this_property": ["r²SCAN single point with band energies (16 atoms, 75 k-points, bands at 32 k-points): 7 s on 4 vCPUs (AMD EPYC).", "r²SCAN single point with band energies, 4 runs (16 atoms, 75 k-points): from 13 s (bands at 112 k-points) to 29 s (bands at 320 k-points) on 16 vCPUs, summing to 88 s.", "BoltzTraP2, band interpolation and Boltzmann transport (16 atoms, 14 bands, 283 irreducible k-points): 7 s on 4 vCPUs (Intel Xeon).", "Together these used 24 vCPU-minutes."]}}